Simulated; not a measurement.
{"formula": "KYTe2", "space_group": "R-3m", "property": "spin–orbit splittings at the band edges", "method": {"name": "r²SCAN with spin–orbit coupling", "program": "dft", "known_error": "In our tests on 11 semiconductors with no atom heavier than tellurium, r²SCAN's split-off energies were typically 5% under the measured ones (in Carrier and Wei, arXiv:cond-mat/0403409), while its gaps are usually too narrow, and its spin splittings have had only one test against measurement (Sakano et al., arXiv:1205.3005)."}, "notes": ["The bands, and so the gap, were made self-consistent with spin–orbit coupling, with no atom moved.", "The crystal has an inversion, which with time reversal keeps every level twofold, so no band's spins are split.", "Coordinates of k are in the reciprocal axes of the conventional cell.", "The remaining notes are on the crystal's structure and ground state.", "The gap in r²SCAN+rVV10 is typically 20 to 30% too narrow, by our tests.", "With spin–orbit coupling a gap in r²SCAN+rVV10 is usually too narrow, so it needn't be nearer the real one than the gap without."], "caution": "Some of these results are doubtful; see the notes after them.", "structure": {"cell": {"a": 4.464, "c": 24.301}, "sites": [["K", "3a", 0, 0, 0], ["Y", "3b", 0, 0, 0.5], ["Te", "6c", 0, 0, 0.2373]], "relaxed_in": "r²SCAN+rVV10", "starting_structure": "a calculated one from the Materials Project"}, "values": {"r²SCAN_gap_without_the_coupling_eV": 1.63, "r²SCAN_gap_with_the_coupling_eV": 1.34, "valence_top_at": "Γ", "conduction_bottom_at": "zone-boundary point k = (0, 0.5, 1)", "valence_spin_splitting_meV": 0, "valence_spin_splitting_coefficient_α_eV_Å": 0, "conduction_spin_splitting_meV": 0, "conduction_spin_splitting_coefficient_α_eV_Å": 0}, "ground_state": {"method": "r²SCAN+rVV10", "program": "dft", "energy_above_hull_meV_per_atom": 0, "magnetic_order": "none"}, "notes_on_the_results": {"notes": ["Without the coupling, the valence edge at Γ has three levels within 397 meV. With it, the second pair of levels there lies 243 meV lower than the first, and the third 1.06 eV lower. The closest fit to one threefold level has a split-off energy of 869 meV. That doesn't count as a value, since levels so far apart may be unrelated, and fit by chance.", "Without the coupling, the conduction edge isn't a threefold level that lies clear of the other bands, so it gets no split-off energy."]}, "run_times": {"this_property": ["r²SCAN single point, 2 runs (4 atoms): 4 s (64 k-points) and 6 s (338 k-points) on 4 vCPUs (AMD EPYC).", "r²SCAN single point with band energies, 2 runs (4 atoms, 64 k-points): 4 s (bands at 8 k-points) and 5 s (bands at 51 k-points) on 4 vCPUs (AMD EPYC).", "r²SCAN+SOC single point with band energies (4 atoms, 64 k-points, with a search for the band edges over many further k-points): 7 s on 16 vCPUs (Intel Xeon).", "Together these used 3.1 vCPU-minutes."]}}